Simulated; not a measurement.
{"formula": "SrMn4F12", "space_group": "Im-3m", "property": "relaxed structure and formation energy", "method": {"name": "r²SCAN+U (U = 1.7 eV on Mn)", "program": "dft", "known_error": "On oxides and halides with a U in our tests, it missed measured formation enthalpies by 0.03 eV per atom and volumes by 1% on average. Its competing phases and elements may have used any of our builds. Put on one zero, their energies agreed within 0.13 meV per atom in nine of ten, but about one magnetic run in fifty ended in another state."}, "notes": ["A learned potential took the relaxation's first steps, and DFT finished it. No distortion of lower symmetry was looked for, except any that an order of spins or orbitals brings, so the crystal may be unstable against one.", "The hull is built from a list of measured and predicted phases of these elements, in the same method. Most of those were relaxed by a learned potential and then loosely by DFT, which in a few left the potential's cell as it was.", "The energies of the metals with a U, and of O₂, F₂ and Cl₂, each have a shift that is fitted to measured formation enthalpies.", "In our tests on fluorides of Cr and Co, the method favoured the metal's higher valence by about 0.2 eV per metal atom, which bears on the energy above the hull.", "The states at the Fermi level are averaged over about 0.1 eV.", "The formation energy is relative to fcc Sr (ferromagnetic in r²SCAN, unlike the real metal; the moments lower that metal by about 8 meV per Sr atom), Mn's fitted energy and F₂'s fitted energy.", "Our list of phases has no other structure of this formula, so none was compared.", "r²SCAN+U can choose the wrong magnetic order, or give one to a crystal that really has none."], "caution": "Some of these results are doubtful; see the notes after them.", "structure": {"cell": {"a": 8.002}, "sites": [["Sr", "2a", 0, 0, 0], ["Mn", "8c", 0.25, 0.25, 0.25], ["F", "24h", 0, 0.2365, 0.2365]], "relaxed_in": "r²SCAN+U (U = 1.7 eV on Mn)", "before_relaxation": {"source": "a guess, made by putting other elements into another crystal's structure, and relaxing or resizing it with learned potentials", "space_group": "Im-3m", "cell": {"a": 7.979}, "sites": [["Sr", "2a", 0, 0, 0], ["Mn", "8c", 0.25, 0.25, 0.25], ["F", "24h", 0, 0.2369, 0.2369]]}}, "values": {"formation_energy_eV_per_atom": -3.09, "energy_above_hull_meV_per_atom": 20, "band_gap_eV": 0.0, "states_at_fermi_level_per_eV_per_atom": 0.17, "unenhanced_sommerfeld_coefficient_mJ_per_K2_per_mol_of_atoms": 0.4, "density_g_per_cm3": 3.47, "volume_Å3_per_atom": 15.07, "magnetic_order": "ferromagnetic", "kind_of_order_is_decided_in_this_method": false, "net_moment_μB_per_formula_unit": 18.0, "dimensions_of_bonding": 3, "is_polar": false, "nearest_neighbours_Å": {"Mn–F": 2.01, "Sr–F": 2.68}, "neighbours": {"Sr": "12 F at 2.68 Å [SrF₁₂ cuboctahedron]", "Mn": "6 F at 2.01 Å [MnF₆ octahedron, angles 84 to 96°]", "F": "2 Mn at 2.01 Å (171° apart) and 1 Sr at 2.68 Å"}, "shortest_distances_of_other_pairs_Å": {"Sr–Mn": 3.47}, "lowest_mixture_of_other_formulas": [{"formula": "SrMn3F10", "space_group": "C2/c", "share_of_atoms": 0.824, "formation_energy_eV_per_atom": -3.143, "structure_is_by_analogy": true}, {"formula": "MnF2", "space_group": "P4_2/mnm", "share_of_atoms": 0.176, "formation_energy_eV_per_atom": -2.953, "structure_is_from": "the Materials Project"}], "energy_above_that_mixture_meV_per_atom": 20}, "notes_on_the_results": {"notes": ["Through its 12 F, Sr shares faces with 8 Mn. Through its 6 F, Mn shares faces with 2 Sr, and corners with 6 Mn (Mn–F–Mn 171°).", "The relaxed crystal is itself among the listed phases, one built by analogy with a form of SrCu₄F₁₂.", "The Mn ions lie on a symmetry axis and, by a rough count from the net moment, may have their d level partly filled, and no run started from a Jahn–Teller distortion that alternates from ion to ion. So r²SCAN+U could have missed a gap that needs such a distortion, or an order of the orbitals or charges.", "Occupations of the d shells' natural orbitals, out of 1 for each spin, with U = 1.7 eV on Mn: Mn, majority 1.00 × 3, 0.84 × 2 and minority 0.10 × 2, 0.04 × 3.", "The electrons with a U may settle in several states, and this is the lowest that a search found in this cell.", "Its Fermi level lies about 0.7 eV below a gap of about 3.0 eV, with 2 holes between them for every 17 atoms.", "The crystal comes out as a metal with its U, which suits insulators: a U favours moments, and an order of charges or orbitals that would open a gap can be missed."]}, "run_times": {"relaxation_and_ground_state": ["The learned potential PET-OMat, first guess at the structure, which DFT may not use (17 atoms): 8 s on 4 vCPUs (Intel Xeon).", "r²SCAN+U single point, 17 runs (spin-polarised): from 11 s (17 atoms, 3×3×3 k-mesh, light settings) to 1.9 min (34 atoms, 3×3×3 k-mesh) on 4 vCPUs (Intel Xeon), summing to 8.4 min.", "r²SCAN+U single point, 7 runs (spin-polarised): from 7 s (34 atoms, 54 k-points, light settings) to 1.8 min (68 atoms, 150 k-points) on 16 vCPUs, summing to 4.1 min.", "r²SCAN+U search for the lowest filling of the orbitals, 3 runs (spin-polarised, light settings): from 15 s (17 atoms, 3×3×3 k-mesh) to 20 min (34 atoms, 8 k-points) on 4 vCPUs (Intel Xeon), summing to 21 min.", "r²SCAN+U relaxation, 5 runs (spin-polarised): from 13 s (17 atoms, 6×6×6 k-mesh, 4 steps) to 2.3 min (68 atoms, 75 k-points, 9 steps) on 16 vCPUs (Intel Xeon), summing to 5.9 min.", "r²SCAN+U single point (34 atoms, 54 k-points, spin-polarised, light settings): 14 s on 16 vCPUs (Intel Xeon).", "r²SCAN+U single point with band energies, 2 runs (17 atoms, 10×10×10 k-mesh, spin-polarised): 17 s (bands at 4 k-points) and 24 s (bands at 50 k-points) on 16 vCPUs (Intel Xeon).", "Together these used 4.9 vCPU-hours."]}}